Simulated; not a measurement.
{"formula": "Ca2Ni4AlGe3", "space_group": "P-4m2", "property": "orbital make-up of the electronic states", "method": {"name": "r²SCAN, with Löwdin's projections of the states", "program": "our DFT code", "known_error": "In our tests on 61 crystals, our DFT code and VASP agreed within 0.05 eV on a centre and 1 point on a share nine times in ten, but another choice of orbitals often changes a share by 10 to 60% of itself, and typically moves a centre by 0.1 eV, or by 0.3 for an early metal's d and 0.7 for a metal's p."}, "notes": ["Our DFT code projects the states on free atoms' orbitals, made orthogonal by Löwdin's method, and our own script averages over energy, so counts and shares are approximate.", "A shell's centre is the mean energy of the middle 80% of its filled states, over all its element's atoms, and its marks are the means around their 10% and 90% points. Its count includes its share of the bonds, so a formally empty shell has one too.", "Energies are from the Fermi level, and states are counted down to −12 eV, or −17 for Al 3p, Ge 4s and Ge 4p. A shell may have gaps between its marks, so its centre is a mean and needn't be a level. Weight in a distant band can pull a mark far out, and the centre too.", "Densities of states are of both spins, and are converged to about 5%, except beside narrow peaks and in dips. Those at the Fermi level are averaged over about 0.1 eV, so beside a steep edge they take in its tail.", "The rest of the states lies in shells that aren't named, such as most elements' outer s, or in no orbital, as between the atoms. Most metals' empty p shells aren't projected on, so their neighbours' counts and shares take in part of that weight.", "The empty d shell of Ca is projected on for the shares, and not for the counts.", "The d shell of Ca is wide enough to take in part of the neighbours' states, so its weight at the Fermi level can be too high."], "values": {"filled_shells": {"Ni 3d": {"electrons_per_atom": 8.9, "centre_eV": -2.02, "lower_mark_eV": -3.4, "upper_mark_eV": -0.9}, "Al 3p": {"electrons_per_atom": 2.4, "centre_eV": -3.4, "lower_mark_eV": -9.1, "upper_mark_eV": -0.4}, "Ge 4s": {"electrons_per_atom": 1.5, "centre_eV": -9.04, "lower_mark_eV": -10.4, "upper_mark_eV": -4.3}, "Ge 4p": {"electrons_per_atom": 3.3, "centre_eV": -3.27, "lower_mark_eV": -5.4, "upper_mark_eV": -0.7}}, "states_at_the_fermi_level_per_eV_per_atom": 0.61, "mean_states_per_eV_per_atom_in_ranges_from_the_fermi_level": {"−1.5 to 0 eV": 0.71, "−0.3 to 0 eV": 0.74, "0 to 0.3 eV": 0.53, "0 to 1.5 eV": 0.4}, "shares_at_the_fermi_level_percent": {"Ni 3d": 44, "Ge 4p": 24, "Ca 3d": 14, "Al 3p": 7, "Ge 4s": 2, "the rest": 9}, "states_at_the_fermi_level_per_eV_per_atom_of_its_element": {"Ca 3d": 0.42, "Ni 3d": 0.67, "Al 3p": 0.46, "Ge 4s": 0.042, "Ge 4p": 0.5}}, "structure": {"cell": {"a": 4.029, "c": 9.921}, "sites": [["Ca", "2g", 0, 0.5, 0.2463], ["Ni", "1a", 0, 0, 0], ["Ni", "1b", 0.5, 0.5, 0], ["Ni", "2g", 0, 0.5, 0.6345], ["Al", "1c", 0.5, 0.5, 0.5], ["Ge", "1d", 0, 0, 0.5], ["Ge", "2g", 0, 0.5, 0.8743]], "relaxed_in": "r²SCAN", "starting_structure": "a calculated one from the Alexandria database"}, "ground_state": {"method": "r²SCAN", "program": "our DFT code", "energy_above_hull_meV_per_atom": 50, "magnetic_order": "none"}, "notes_on_the_results": {"notes": ["Within 1.5 eV of the Fermi level the density of states, per eV and atom and averaged over about 0.1 eV, is highest (1.74) at the lower end of that range. Within 1.5 eV of the Fermi level it is lowest (0.28) at +1.35 eV."]}, "run_times": {"this_property": ["Our DFT code, r²SCAN single point with density of states, 2 runs (10 atoms, 324 k-points, 1,792-point k-mesh for the density of states): 27 to 30 s each on 16 vCPUs (AMD EPYC).", "Of these, the runs added for the analysis of the shells (methods run: r²SCAN) used 7.2 vCPU-minutes.", "Of these, the runs added for the analysis of the Fermi level (methods run: r²SCAN) used 8.0 vCPU-minutes.", "A calculation may also rest on runs that weren't added for it."]}}